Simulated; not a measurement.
{"formula": "MgCo2Ga2", "space_group": "P4/m", "property": "Bader charges", "method": {"name": "r²SCAN, with Bader's analysis of the density", "program": "our DFT code", "known_error": "In our tests on over 100 crystals, our DFT code's and VASP's mean charges of an element differed by 0.01 e in the median, and by about 0.3 e at most, in perchlorates, where our DFT code's match a calculation with all the electrons."}, "notes": ["A Bader charge is not an oxidation state: in a salt it's usually smaller, and in an alloy it also counts how the atoms share the space.", "Our own script averages the atoms' charges, and gives any maximum of the density on a bond between two like atoms of a non-metal or metalloid to those atoms.", "The remaining notes are on the crystal's structure and ground state.", "r²SCAN puts the magnetic metals Cr, Fe and Co too low in energy beside many of their compounds, so one that has been made can seem unstable, most of all where that element is among its competing phases.", "In an intermetallic compound, boride, carbide or silicide of a transition metal, the gap in r²SCAN can be too wide as well as too narrow.", "r²SCAN can choose the wrong magnetic order, or give one to a crystal that really has none."], "caution": "The crystal's structure or ground state is in some doubt; see the notes after the results.", "values": {"mean_charges_e": {"Mg": 1.57, "Co": -0.59, "Ga": -0.2}, "mean_basin_volumes_Å3": {"Mg": 5.8, "Co": 15.8, "Ga": 15.0}}, "structure": {"cell": {"a": 6.94, "c": 2.802}, "sites": [["Mg", "1a", 0, 0, 0], ["Mg", "1c", 0.5, 0.5, 0], ["Co", "4k", 0.1576, 0.32, 0.5], ["Ga", "4j", 0.1367, 0.6241, 0]], "relaxed_in": "r²SCAN", "starting_structure": "a calculated one from the Alexandria database"}, "ground_state": {"method": "r²SCAN", "program": "our DFT code", "energy_above_hull_meV_per_atom": 75, "magnetic_order": "antiferromagnetic"}, "notes_on_the_results": {"notes": ["The remaining notes are on the crystal's structure and ground state.", "The crystal's relaxation began in space group P4/mbm with 10 atoms in the primitive cell, and didn't keep that symmetry.", "Against the structure on which the magnetic orders were first compared, the lowest one's relaxation strains the crystal by up to 2.1% and shifts atoms by up to 0.14 Å."]}, "run_times": {"this_property": ["Our DFT code, r²SCAN single point with Bader charges (20 atoms, 160 k-points, spin-polarised): 50 s on 16 vCPUs (AMD EPYC)."]}}